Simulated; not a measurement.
{"formula": "Rh3SnTe5", "space_group": "P2/m", "property": "electric field gradients and quadrupole couplings", "method": {"name": "r²SCAN", "program": "dft", "known_error": "In our tests on 74 crystals, 83 quadrupole couplings of various elements lay typically 10% from the measured ones, and within 25% four times in five, though small ones can be far off."}, "notes": ["The gradients are for atoms at rest. Vzz is the tensor's principal value of largest size. A site's number counts its element's sites in the structure's order.", "Spin–orbit coupling is left out, which can move the gradients at and beside Sn and Te. In our tests it moved some heavy elements' by next to nothing, and Bi's in Bi₂Se₃ by over half."], "caution": "Some of these results are doubtful; see the notes after them.", "structure": {"cell": {"a": 5.421, "b": 4.053, "c": 19.363, "beta": 90.75}, "sites": [["Rh", "1a", 0, 0, 0], ["Rh", "1h", 0.5, 0.5, 0.5], ["Rh", "2m", 0.0047, 0, 0.6667], ["Rh", "2n", 0.4944, 0.5, 0.8347], ["Sn", "2m", 0.229, 0, 0.211], ["Te", "2m", 0.2065, 0, 0.8768], ["Te", "2m", 0.2203, 0, 0.5437], ["Te", "2n", 0.2769, 0.5, 0.7141], ["Te", "2n", 0.2819, 0.5, 0.0459], ["Te", "2n", 0.2808, 0.5, 0.375]], "relaxed_in": "r²SCAN", "starting_structure": "a calculated one from the Alexandria database"}, "values": {"sites": {"Rh1": {"Vzz_1e21_V_per_m2": -1.7, "asymmetry": 0.71, "Vzz_axis": "along b"}, "Rh2": {"Vzz_1e21_V_per_m2": 4.85, "asymmetry": 0.35, "Vzz_axis": "at 77° to its shortest bond (to Te)"}, "Rh3": {"Vzz_1e21_V_per_m2": -2.11, "asymmetry": 0.35, "Vzz_axis": "along b"}, "Rh4": {"Vzz_1e21_V_per_m2": 4.86, "asymmetry": 0.48, "Vzz_axis": "at 16° to its shortest bond (to Te)"}, "Sn": {"Vzz_1e21_V_per_m2": 18.6, "asymmetry": 0.04}, "Te1": {"Vzz_1e21_V_per_m2": 14.5, "asymmetry": 0.63}, "Te2": {"Vzz_1e21_V_per_m2": 31.6, "asymmetry": 0.25}, "Te3": {"Vzz_1e21_V_per_m2": 28.7, "asymmetry": 0.18}, "Te4": {"Vzz_1e21_V_per_m2": 29.6, "asymmetry": 0.15}, "Te5": {"Vzz_1e21_V_per_m2": 21.8, "asymmetry": 0.99}}}, "ground_state": {"method": "r²SCAN", "program": "dft", "energy_above_hull_meV_per_atom": 5, "magnetic_order": "none"}, "notes_on_the_results": {"notes": ["By Löwdin's projections, Rh2's d orbitals hold 8.41 electrons, and dxy + dx²−y² − (dxz + dyz)/2 − dz² is +0.08, with z along the axis of Vzz; Rh3's d orbitals hold 8.43 electrons, and dxy + dx²−y² − (dxz + dyz)/2 − dz² is +0.01, with z along the axis of Vzz; Rh4's d orbitals hold 8.44 electrons, and dxy + dx²−y² − (dxz + dyz)/2 − dz² is +0.13, with z along the axis of Vzz. These counts move charge from anions to cations, so they compare only between sites with like neighbours, and to about 0.03 electron. A positive imbalance makes Vzz more positive, but uneven p orbitals, which aren't counted, often outweigh it.", "At Sn, Te1, Te2, Te3, Te4 and Te5, a coarser mesh of k-points may change the gradient by up to a quarter, or by 0.04 × 10²¹ V/m² where it is small.", "Where the asymmetry is near 1, Vzz's sign and axis say little."]}, "run_times": {"this_property": ["r²SCAN single point with electric field gradients, 2 runs (18 atoms): 42 s (224 k-points) and 92 s (432 k-points) on 16 vCPUs (Intel Xeon).", "r²SCAN single point (18 atoms, 224 k-points): 55 s on 16 vCPUs (Intel Xeon).", "Together these used 50 vCPU-minutes."]}}